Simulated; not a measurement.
{"formula": "CsSmGeSe4", "space_group": "P2_12_12_1", "property": "relaxed structure and ground state", "method": {"name": "MS2", "program": "VASP 6.6.1", "in_general": "The crystal is relaxed with density functional theory in VASP, a plane-wave PAW code, using MS2, a meta-GGA functional, with spin. DFT starts from a learned potential's guess (PET-MAD or PET-OMat) where that lies near the starting structure, and from the starting structure too where the guess goes far. A few collinear magnetic orders are tried wherever a moment survives, and the relaxation keeps the starting symmetry unless such an order lowers it. All this is at 0 K, for perfectly ordered crystals, without zero-point energy, spin–orbit coupling, a Hubbard U or long-range dispersion forces. VASP gives the energies, forces and stresses, and our own optimiser moves the atoms and the cell, with the stress corrected for the finite cutoff. In our tests, runs on one structure settled in states up to 0.17 eV per atom apart, and volumes were up to 8% too small.", "caveats": ["Sm's empty 4f level may really lie below the conduction band, and narrow the gap.", "Holding 4f in the core can leave false steps in formation energy against La and Lu, which keep it in the valence. We haven't measured them in MS2. A frozen 4f shell overstates the lanthanides' contraction. In our r²SCAN tests against measured cells, insulators' volumes were typically 2% too large with Pr or Nd and 1 to 2% too small with Dy to Tm, against 0.5% too large with Y, La or Lu.", "Our PAW files hold the 4f electrons of Sm in the core, as those of a trivalent ion, so its 4f moments and levels are left out unless a method treats that shell by name."]}, "notes": ["Sm is calculated as trivalent, with its 4f electrons held in the core, so their moment and levels are left out.", "Holding 4f in the core can leave false steps in formation energy against La and Lu, which keep it in the valence. We haven't measured them in MS2. A frozen 4f shell overstates the lanthanides' contraction. In our r²SCAN tests against measured cells, insulators' volumes were typically 2% too large with Pr or Nd and 1 to 2% too small with Dy to Tm, against 0.5% too large with Y, La or Lu. Sm's empty 4f level may really lie below the conduction band, and narrow the gap."], "values": {"volume_Å3_per_atom": 31.94, "density_g_per_cm3": 4.99, "formation_energy_eV_per_atom": -1.248, "band_gap_eV": 2.1, "least_direct_gap_eV": 2.1, "magnetic_order_without_4f_moments": "none"}, "structure": {"cell": {"a": 6.784, "b": 7.109, "c": 18.545}, "sites": [["Cs", "4a", -0.0179, 0.0051, 0.0307], ["Sm", "4a", 0.2065, 0.5164, 0.727], ["Ge", "4a", 0.2099, 0.0163, 0.3325], ["Se", "4a", 0.0569, 0.7438, 0.8542], ["Se", "4a", 0.0618, 0.5124, 0.0912], ["Se", "4a", 0.0959, 0.256, 0.8464], ["Se", "4a", 0.0985, 0.0892, 0.2162]], "relaxed_in": "MS2", "starting_structure": "a measured one from the Crystallography Open Database", "before_relaxation": {"space_group": "P2_12_12_1", "cell": {"a": 6.707, "b": 7.067, "c": 18.334}, "sites": [["Cs", "4a", 0.007, 0.0073, 0.0307], ["Sm", "4a", 0.2068, 0.5184, 0.7265], ["Ge", "4a", 0.2108, 0.0177, 0.3356], ["Se", "4a", 0.0556, 0.7395, 0.8564], ["Se", "4a", 0.0641, 0.5145, 0.0879], ["Se", "4a", 0.0958, 0.2576, 0.8492], ["Se", "4a", 0.1034, 0.0794, 0.2161]]}}, "measured": ["Measured at 298 K: a = 6.707 Å, b = 7.067 Å and c = 18.334 Å (Martin and Dorhout, Inorganic Chemistry, 2003; COD 4310304). The relaxed volume is 2.9% larger. In the measured cell, the relaxed fractional coordinates put every atom within 0.17 Å of its measured place. One Cs atom's nearest Ge in the measured crystal lies at 4.05 Å, and in the relaxed one those two lie 4.23 Å apart. Either the calculation or the measurement may be at fault, since published coordinates are often much less sure than the cell."], "notes_on_the_results": {"notes": ["Relaxed CsSmGeSe₄: space group P2_12_12_1, 28 atoms in the primitive cell, 31.94 Å³ per atom, 4.99 g/cm³", "Neighbours: Cs has 9 Se (8 at 3.58 to 4.00 and 1 at 4.54 Å) and 3 Ge (1 at 4.23, 1 at 4.50 and 1 at 4.62 Å) [1 more Se at 4.79 Å]. Sm has 7 Se at 2.96 to 3.11 Å. Ge has 4 Se (1 at 2.32, 1 at 2.34 and 2 at 2.36 Å) [GeSe₄ tetrahedron, angles 102 to 118°]. Se1 and Se3 have 1 Ge at 2.36 Å, 2 Sm at 2.98 to 3.04 Å and 2 Cs at 3.80 to 4.00 Å. Se2 has 1 Ge at 2.32 Å, 1 Sm at 2.98 Å and 4 Cs (3 at 3.64 to 3.82 and 1 at 4.54 Å). Se4 has 1 Ge at 2.34 Å, 2 Sm at 2.96 and 3.11 Å and 1 Cs at 3.58 Å. The shortest Sm–Ge distance is 3.55 Å.", "DFT ends in this structure both from the starting structure and from a learned potential's guess.", "Formation energy: −1.248 eV per atom, from bcc Cs (space group Im-3m), rhombohedral Sm (space group R-3m), Ge (space group Fd-3m) and trigonal Se (space group P3_121).", "Magnetism: no moments survive from a start with parallel spins. Sm's 4f moment is left out, since its 4f electrons are held in the core.", "Band gap (MS2): 2.10 eV, direct, at Γ."]}, "run_times": {"this_calculation": ["The learned potential PET-OMat, first guess at the structure, which DFT may not use (28 atoms): 8 s on 4 vCPUs (AMD EPYC).", "VASP, MS2 single point, 3 runs (28 atoms): from 9.6 min (36 k-points) to 11 min (9 k-points, spin-polarised, light settings) on 16 vCPUs, summing to 31 min.", "The learned potential PET-OMat, finite-difference Hessian to precondition DFT's relaxation, 2 runs (28 atoms): 13 to 15 s each on 4 vCPUs (AMD EPYC).", "VASP, MS2 relaxation, 2 runs (28 atoms, 9 k-points, 3 steps): 20 to 21 min each on 16 vCPUs (AMD EPYC).", "VASP, MS2 single point with band energies (28 atoms, 12 k-points, bands at 42 k-points): 33 min on 16 vCPUs (Intel Xeon).", "Together these used 28 vCPU-hours."]}}